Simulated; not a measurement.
{"step": "CNH* → NH* + C*", "face": "Ru(10-11)", "about": "Part of a network of reactions for the thermal atomic layer deposition of Ru on itself. The slab was cut from the crystal at rev-vdW-DF2's lattice (a = 2.711, c = 4.276 Å), and is 6.5 Å thick, with its lowest 50% of atoms held. In rev-vdW-DF2 its surface energy is 10% above that of the lowest face that was tried, (0001). In rev-vdW-DF2's tests of this slab with Cl, CO and an adatom, a finer k-mesh than the energies' moved an energy of adsorption by up to 0.02 eV (1.0%), a wider cell (where the site was the same) by 0.008 eV (0.4%), and more held layers by 0.09 eV (4.8%), where the percentages are of those energies' mean size.", "method": "Plane-wave PAW DFT in our DFT code. rev-vdW-DF2 made the structures and vibrations, from starts that learned potentials proposed, and r²SCAN+rVV10, optB88-vdW and RPBE are single points on those structures. optB88-vdW is close kin to rev-vdW-DF2, so their agreement shows little, and RPBE has no dispersion, so it binds large fragments too weakly. A star marks what is adsorbed. Each fragment is alone in its cell on a clean face, where a film that grows is crowded and rough. Energies are electronic, with no zero-point energy unless they say so. The slab is Ru56, with its lowest 28 atoms held, in a cell of 0.93 nm² by 22.5 Å, with a dipole correction. Its k-mesh is 2×2 shifted for structures and 3×3 for energies, which are extrapolated from a Gaussian smearing of 0.2 eV. Each energy had a search for lower electronic states. rev-vdW-DF2's also tested for a magnet, and the other methods have spin only where it found one. Wavenumbers are with the slab held still, so by the reduced mass the stretch of a bond to one of its atoms is too low, by up to about half where that atom is much the lighter. Reactants and products are each at their lowest found, and apart, from runs that aren't among those timed here. Atoms count as bonded within 1.22 times the sum of their covalent radii plus 0.1 Å, and hollows of different stacking aren't told apart.", "search": "The learned potential PET-MAD began 18 scans and 40 guesses with the bonds half made, and refined the lowest, which it also tried at 24 other places. Another learned potential climbed from 32 copies of the lowest tops. DFT tried 1 of the lowest paths, and a lower one may exist. Moves between sites and conformers are taken to be faster than the step. One calculator jumped between all these structures, which is the likely cause of any warning on its trajectory's energy.", "known_errors": ["Against 15 barriers of small molecules on Ru, Rh, Ir and NiAl, derived from measurements (three are those of functionals that match molecular beams, one of them RPBE), the mean absolute error was 0.41 eV (46% of the mean size) in rev-vdW-DF2, 0.50 (55%) in r²SCAN+rVV10, 0.35 (39%) in optB88-vdW and 0.16 (18%) in RPBE. On average rev-vdW-DF2 put the 7 from the gas 0.56 eV (77%) too low, the 5 splittings on the surface 0.29 eV (31%) too low and the 3 recombinations 0.28 eV (22%) too high. In rev-vdW-DF2, 29 differences between them of over 0.2 eV (0.87 on average) were 58% off, and 86% had the right sign. So rev-vdW-DF2 missed our pass mark (0.2 eV and 25%, with differences under 50% off and 85% right in sign). RPBE met it. Trends between faces are barely tested. No measured case had a halogen, a precursor or a large ligand, or was on Mo or a silicide.", "A random 162 steps were searched again on PET-MAD alone, about three times as hard and from another seed. In rev-vdW-DF2 its top was over 0.1 eV lower (about 14% of a typical barrier) in 24, and that much higher in 11. Only 10 of the lower ones were converged saddles that lead to the products, and those were at most 0.5 eV lower.", "As a test of the program alone, VASP made r²SCAN+rVV10 single points on the same structures for 1099 steps of smaller fragments without spin. Its barriers differed from our DFT code's by a mean 0.004 eV (0.6% of their mean size), and by at most 0.03."], "outcome": "The top is a saddle that was converged on DFT's forces, with a negative curvature along its mode. DFT relaxations from its two sides gave the structures before and after it. Those could stop at 0.05 eV/Å, so either may be a shelf and no true minimum.", "top_above_the_reactants_eV": {"rev-vdW-DF2": 0.84, "r²SCAN+rVV10": 0.84, "optB88-vdW": 0.91, "RPBE": 0.91, "range": "0.07 eV, 8% of their mean size (0.07 eV without RPBE)"}, "reaction_energy_eV": {"rev-vdW-DF2": -1.18, "r²SCAN+rVV10": -1.33, "optB88-vdW": -1.12, "RPBE": -1.06, "range": "0.27 eV, 23% of their mean size (0.21 eV without RPBE)", "signs": "agree"}, "rates": {"about": "By transition-state theory, at kT/h over the highest in free energy of the top and the two sides, with no tunnelling, diffusion or count of equivalent paths. Where two fragments meet, a constant is per site, and is to be multiplied by both coverages. The adsorbate's atoms vibrate harmonically on a rigid slab, with imaginary modes and those under 50 cm⁻¹ raised to that, which understates the entropy of what is loosely bound.", "°C": [200, 300, 400], "forward": {"rev-vdW-DF2_zero_point_change_to_the_top_eV": -0.05, "rev-vdW-DF2_prefactor_over_the_top_at_300_°C_per_s": "6.0e+12", "log10_rate_constant_per_s": {"rev-vdW-DF2": [4.4, 5.9, 6.9], "r²SCAN+rVV10": [4.4, 5.9, 6.9], "optB88-vdW": [3.6, 5.3, 6.4], "RPBE": [3.6, 5.2, 6.4], "range": [0.8, 0.7, 0.5], "range_without_RPBE": [0.8, 0.6, 0.5]}}, "backward": {"rev-vdW-DF2_zero_point_change_to_the_top_eV": -0.03, "rev-vdW-DF2_prefactor_over_the_top_at_300_°C_per_s": "8.7e+12", "log10_rate_constant_per_s": {"rev-vdW-DF2": [-8.3, -4.6, -1.9], "r²SCAN+rVV10": [-9.8, -5.8, -3.0], "optB88-vdW": [-8.3, -4.6, -1.9], "RPBE": [-7.7, -4.1, -1.5], "range": [2.1, 1.7, 1.5], "range_without_RPBE": [1.5, 1.2, 1.1]}}}, "in_rev-vdW-DF2": {"apart": {"CNH*": "C to 4 Ru; N to 2 Ru", "C*": "C to 5 Ru", "NH*": "N to 4 Ru"}, "along_the_path": {"before": {"eV_against_the_top_on_the_structures_mesh": -0.67, "parting_C1–N2_Å": 1.35, "bonded": "C to 4 Ru; N to 2 Ru"}, "top": {"eV_against_the_top_on_the_structures_mesh": 0.0, "parting_C1–N2_Å": 1.77, "bonded": "C to 4 Ru; N to 3 Ru"}, "after": {"eV_against_the_top_on_the_structures_mesh": -0.97, "parting_C1–N2_Å": 2.56, "bonded": "C to 5 Ru; N to 3 Ru"}}, "at_the_top": {"bonds_to_the_slab_Å": {"C1–Ru(s)": [2.04, 2.05, 2.09, 2.09], "N2–Ru(s)": [2.1, 2.1, 2.15]}, "own_bonds_Å": {"C1–N2": 1.77, "N2–H3": 1.02}, "bader_charge_e": -1.07, "bader_charges_e": {"C1": -0.54, "N2": -0.94, "H3": 0.41}, "work_function_eV": {"clean": 5.2, "with_it": 4.83}, "d_band_centre_of_the_bonded_atoms_when_clean_eV": -1.38, "largest_move_of_a_slab_atom_Å": 0.1, "wavenumbers_cm-1": "529i 310 318 400 510 512 724 841 3374", "structure_Å": "C1 0.00 0.00 0.57; N2 1.64 0.01 1.24; H3 1.56 0.00 2.26; Ru(s) 1.21 1.45 -0.23; Ru(s) 1.21 -1.44 -0.23; Ru(s) -1.49 1.38 0.04; Ru(s) -1.49 -1.37 0.05; Ru(s) 3.41 0.01 0.04"}}, "run_times": ["a search for a fragment's poses with the learned potential PET-MAD (59 atoms): 239 s on 16 vCPUs (Intel Xeon).", "a search for a step's saddles with the learned potential PET-MAD (59 atoms): 565 s on 16 vCPUs (AMD EPYC).", "rev-vdW-DF2 search for a saddle and its ends in our DFT code, with the learned potential PET-MAD choosing the steps (59 atoms): 615 s on 16 vCPUs (Intel Xeon).", "rev-vdW-DF2 relaxation of a slab in our DFT code (56 atoms): 27 s on 16 vCPUs (AMD EPYC).", "rev-vdW-DF2 single point on a slab in our DFT code, with a search for lower electronic states, 3 runs (56 to 59 atoms): 19 to 230 s each on 16 vCPUs (AMD EPYC).", "r²SCAN+rVV10 single point on a slab in our DFT code, with a search for lower electronic states, 2 runs (56 to 59 atoms): 117 to 134 s each on 16 vCPUs (AMD EPYC).", "optB88-vdW single point on a slab in our DFT code, with a search for lower electronic states, 2 runs (56 to 59 atoms): 45 to 61 s each on 16 vCPUs (AMD EPYC, Intel Xeon).", "RPBE single point on a slab in our DFT code, with a search for lower electronic states, 2 runs (56 to 59 atoms): 48 to 65 s each on 16 vCPUs (Intel Xeon).", "searches for saddles and their ends with a learned potential, and not DFT (59 atoms): 28 s on one shared H100.", "rev-vdW-DF2 force constants of an adsorbate by finite differences in our DFT code (59 atoms): 280 s on 16 vCPUs (Intel Xeon)."]}